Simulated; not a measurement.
{"formula": "YZr", "space_group": "Cmcm", "property": "plasma frequency and Fermi velocity", "method": {"name": "r²SCAN", "program": "The DFT code and BoltzTraP2 26.3.1", "known_error": "In our tests on 28 metals, its plasma frequencies missed the measured ones by 13% in the median and were mostly too high, most of all in the magnets Fe and FeSn, at 1.7 and 2.6 times the measured."}, "notes": ["BoltzTraP2 interpolated the bands from 808 irreducible k-points. The sums over the Fermi surface are at 300 K, without spin–orbit coupling. The plasma frequency is Drude's, unscreened. All electrons are taken to have one mean free path λ, which isn't calculated. Correlations that make electrons heavier are left out."], "structure": {"cell": {"a": 3.416, "b": 12.53, "c": 5.211}, "sites": [["Y", "4c", 0, 0.1734, 0.25], ["Zr", "4c", 0, 0.4485, 0.25]], "relaxed_in": "r²SCAN", "starting_structure": "a calculated one from the Alexandria database"}, "values": {"plasma_frequency_eV": 3.51, "rms_fermi_velocity_1e5_m_per_s": 3.61, "resistivity_times_mean_free_path_1e-16_ohm_m2": 15.3, "lowest_plasma_frequency_eV": 3.19, "highest_plasma_frequency_eV": 3.67, "resistivity_times_mean_free_path_along_best_axis_1e-16_ohm_m2": 12.2, "resistivity_times_mean_free_path_along_worst_axis_1e-16_ohm_m2": 20.5}, "ground_state": {"method": "r²SCAN", "program": "dft", "energy_above_hull_meV_per_atom": 75, "magnetic_order": "none"}, "notes_on_the_results": {"notes": ["The plasma frequency is 3.67 eV along a, 3.65 along c and 3.19 along b, with a root mean square of 3.51. On their own k-mesh, these sums have 1.01 states per eV and atom at the Fermi level.", "The resistivity times λ is 12.2 × 10⁻¹⁶ Ω m² along a, 15.3 along c and 20.5 along b, with a harmonic mean of 15.3.", "The remaining notes are on the crystal's structure and ground state.", "Another structure of this formula, one from OQMD in space group Pbcm, lies 10 meV per atom below the crystal."]}, "run_times": {"this_property": ["r²SCAN single point with band energies, 4 runs (4 atoms, 384 k-points): from 13 s (bands at 136 k-points) to 15 s (bands at 320 k-points) on 4 vCPUs (AMD EPYC), summing to 56 s.", "r²SCAN single point with band energies (4 atoms, 384 k-points, bands at 808 k-points): 12 s on 16 vCPUs (AMD EPYC).", "BoltzTraP2, band interpolation and Boltzmann transport, 3 runs (4 atoms, 5 bands): from 3 s (136 irreducible k-points) to 5 s (808 irreducible k-points) on 4 vCPUs (AMD EPYC), summing to 11 s.", "Together these used 7.7 vCPU-minutes."]}}